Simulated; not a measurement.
{"step": "Zr(CH3)2Cp2* → Zr(cyclo[CCHCHCHCH])(CH3)2(Cp)* + H*", "abbreviations": {"Cp": "cyclopentadienyl, C5H5"}, "face": "ZrSi₂(021)", "about": "Part of a network of reactions for the thermal atomic layer deposition of ZrSi2 on itself. The slab was cut from the crystal at rev-vdW-DF2's lattice (a = 3.698, b = 14.789, c = 3.674 Å), and is 8.9 Å thick, with its lowest 56% of atoms held and Si outermost. In rev-vdW-DF2 it had the lowest surface energy, by only 2.8%, of 36 endings of 9 low-index faces that aren't polar, each in its smallest cell, at chemical potentials midway between those of the film's equilibria with its two neighbouring solids. In rev-vdW-DF2's tests of this slab with Cl, CO and an adatom, a finer k-mesh than the energies' moved an energy of adsorption by up to 0.02 eV (1.3%), a wider cell (where the site was the same) by 0.03 eV (2.3%), and more held layers by 0.10 eV (7.1%), where the percentages are of those energies' mean size. By rev-vdW-DF2's static energies this ending would take up more Si even at the film's Si-poor limit, so a lone fragment here binds to a face that would probably be partly covered.", "method": "Plane-wave PAW DFT in our DFT code. rev-vdW-DF2 made the structures and vibrations, from starts that learned potentials proposed, and r²SCAN+rVV10, optB88-vdW and RPBE are single points on those structures. optB88-vdW is close kin to rev-vdW-DF2, so their agreement shows little, and RPBE has no dispersion, so it binds large fragments too weakly. A star marks what is adsorbed. Each fragment is alone in its cell on a clean face, where a film that grows is crowded and rough. Energies are electronic, with no zero-point energy unless they say so. The slab is Zr30Si60, with its lowest 50 atoms held, in a cell of 1.53 nm² by 27.5 Å, with a dipole correction. Its k-mesh is 2×2 shifted for structures and 2×2 shifted for energies, which are extrapolated from a Gaussian smearing of 0.2 eV. Each energy had a search for lower electronic states. rev-vdW-DF2's also tested for a magnet, and the other methods have spin only where it found one. Wavenumbers are with the slab held still, so by the reduced mass the stretch of a bond to one of its atoms is too low, by up to about half where that atom is much the lighter. Reactants and products are each at their lowest found, and apart, from runs that aren't among those timed here. For a metal complex that any cycle doses, a whole silane, H2, O2, O3 and N2O, that is only among the forms in which it lands from the gas. Free molecules and solids were relaxed in rev-vdW-DF2 too, in cells and meshes of their own, and each method has one cutoff for them and the slab. Atoms count as bonded within 1.22 times the sum of their covalent radii plus 0.1 Å, and hollows of different stacking aren't told apart.", "search": "The learned potential PET-MAD began 18 scans and 40 guesses with the bonds half made, and refined the lowest, which it also tried at 24 other places. Another learned potential climbed from 32 copies of the lowest tops. A second search began from a low pose of Zr(CH3)2Cp2* that DFT had relaxed. DFT tried 8 of the lowest paths, and a lower one may exist. Moves between sites and conformers are taken to be faster than the step. One calculator jumped between all these structures, which is the likely cause of any warning on its trajectory's energy.", "known_errors": ["Against 15 barriers of small molecules on Ru, Rh, Ir and NiAl, derived from measurements (three are those of functionals that match molecular beams, one of them RPBE), the mean absolute error was 0.41 eV (46% of the mean size) in rev-vdW-DF2, 0.50 (55%) in r²SCAN+rVV10, 0.35 (39%) in optB88-vdW and 0.16 (18%) in RPBE. On average rev-vdW-DF2 put the 7 from the gas 0.56 eV (77%) too low, the 5 splittings on the surface 0.29 eV (31%) too low and the 3 recombinations 0.28 eV (22%) too high. In rev-vdW-DF2, 29 differences between them of over 0.2 eV (0.87 on average) were 58% off, and 86% had the right sign. So rev-vdW-DF2 missed our pass mark (0.2 eV and 25%, with differences under 50% off and 85% right in sign). RPBE met it. Trends between faces are barely tested. No measured case had a halogen, a precursor or a large ligand, or was on Mo or a silicide.", "In all 26 whole reactions that were checked against tabulated enthalpies (of metal halides, carbonyls and RuO₄), all four methods put the way from the gaseous precursor to the film too far uphill, by a mean 1.6 to 1.9 eV a molecule (47% to 57% of the mean size). Their spread doesn't show this error, and how it's shared among the steps is unknown.", "A random 162 steps were searched again on PET-MAD alone, about three times as hard and from another seed. In rev-vdW-DF2 its top was over 0.1 eV lower (about 14% of a typical barrier) in 24, and that much higher in 11. Only 10 of the lower ones were converged saddles that lead to the products, and those were at most 0.5 eV lower.", "As a test of the program alone, VASP made r²SCAN+rVV10 single points on the same structures for 1099 steps of smaller fragments without spin. Its barriers differed from our DFT code's by a mean 0.004 eV (0.6% of their mean size), and by at most 0.03."], "outcome": "The top is a saddle that was converged on DFT's forces, with a negative curvature along its mode. DFT relaxations from its two sides gave the structures before and after it. Those could stop at 0.05 eV/Å, so either may be a shelf and no true minimum.", "reaction_energy_eV": {"rev-vdW-DF2": -0.73, "r²SCAN+rVV10": -0.83, "optB88-vdW": -0.67, "RPBE": -0.15, "range": "0.68 eV, 114% of their mean size (0.16 eV without RPBE)", "signs": "agree"}, "in_rev-vdW-DF2": {"apart": {"Zr(CH3)2Cp2*": "C to 1 Si and 1 Zr; H to 1 Zr", "Zr(cyclo[CCHCHCHCH])(CH3)2(Cp)*": "C to 1 Si and 1 Zr; H to 1 Zr; C to 1 Si", "H*": "H to 1 Si and 1 Zr"}, "along_the_path": {"before": {"eV_against_the_top_on_the_structures_mesh": -0.97, "parting_C14–H15_Å": 1.09, "bonded": "C to 1 Si and 1 Zr; H to 1 Zr"}, "top": {"eV_against_the_top_on_the_structures_mesh": 0.0, "parting_C14–H15_Å": 1.56, "bonded": "C to 1 Si and 1 Zr; H to 1 Zr; C to 1 Zr; H to 1 Si and 1 Zr"}, "after": {"eV_against_the_top_on_the_structures_mesh": -0.25, "parting_C14–H15_Å": 2.43, "bonded": "C to 1 Si and 1 Zr; H to 1 Zr; C to 1 Zr; H to 1 Si and 1 Zr"}}, "at_the_top": {"bonds_to_the_slab_Å": {"C2–Si(s)": [1.96], "C2–Zr(s)": [2.67], "H5–Zr(s)": [2.19], "C14–Zr(s)": [2.55], "H15–Si(s)": [1.68], "H15–Zr(s)": [2.07]}, "own_bonds_Å": {"Zr1–C2": 2.64, "Zr1–H4": 2.31, "Zr1–C6": 2.32, "Zr1–C10": 2.48, "Zr1–C12": 2.44, "C10–C12": 1.42, "Zr1–C14": 2.5, "C12–C14": 1.44, "Zr1–C16": 2.48, "C14–C16": 1.44, "Zr1–C18": 2.51, "C10–C18": 1.41, "C16–C18": 1.42, "Zr1–C20": 2.5, "Zr1–C22": 2.5, "C20–C22": 1.43, "Zr1–C24": 2.53, "C22–C24": 1.42, "Zr1–C26": 2.54, "C24–C26": 1.42, "Zr1–C28": 2.54, "C20–C28": 1.42, "C26–C28": 1.42}, "bader_charge_e": -1.01, "bader_charges_e": {"Zr1": 1.92, "C2": -0.81, "C6": -0.39, "C10": -0.16, "C12": -0.19, "C14": -0.43, "C16": -0.18, "C18": -0.12, "C20": -0.15, "C22": -0.16, "C24": -0.17, "C26": -0.16}, "work_function_eV": {"clean": 4.93, "with_it": 3.88}, "d_band_centre_of_the_bonded_atoms_when_clean_eV": 1.3, "largest_move_of_a_slab_atom_Å": 0.3, "structure_Å": "Zr1 0.00 0.00 2.81; C2 1.13 1.60 1.05; H3 0.32 2.09 1.62; H4 1.77 0.92 1.66; H5 1.84 2.49 1.00; C6 1.51 1.17 4.13; H7 2.55 1.03 3.76; H8 1.28 2.25 4.07; H9 1.51 0.89 5.19; C10 0.39 -2.22 3.85; H11 -0.09 -2.50 4.79; C12 -0.14 -2.42 2.55; H13 -1.09 -2.91 2.33; C14 0.80 -1.99 1.55; H15 1.00 -3.27 0.68; C16 1.91 -1.49 2.32; H17 2.83 -1.06 1.90; C18 1.67 -1.65 3.71; H19 2.35 -1.36 4.51; C20 -1.79 -0.12 4.55; H21 -1.72 -0.86 5.34; C22 -2.43 -0.28 3.29; H23 -2.94 -1.18 2.93; C24 -2.34 0.95 2.60; H25 -2.76 1.17 1.62; C26 -1.62 1.87 3.41; H27 -1.40 2.90 3.15; C28 -1.30 1.21 4.63; H29 -0.77 1.65 5.47; Zr(s) 2.25 2.65 -1.14; Si(s) 0.39 0.66 -0.50; Zr(s) 0.49 -2.14 -0.98; Si(s) 0.66 -4.79 0.04"}}, "notes": ["Zr(CH3)2Cp2* is taken as it lands from the gas, with no full bond from its Zr to the slab. A form with one may be much lower, and may be the one in which it lands on another face.", "Whatever has over nine atoms other than H is in a wider cell than the rest. Each energy is taken against its own cell's clean slab."], "run_times": ["a search for a fragment's poses with the learned potential PET-MAD (119 atoms): 1,469 s on 16 vCPUs (Intel Xeon).", "a search for a step's saddles with the learned potential PET-MAD, 2 runs (119 atoms): 1,380 to 3,003 s each on 16 vCPUs (Intel Xeon).", "rev-vdW-DF2 search for a saddle and its ends in our DFT code, with the learned potential PET-MAD choosing the steps, 3 runs (119 atoms): 1,176 to 4,783 s each on 16 vCPUs (AMD EPYC, Intel Xeon).", "rev-vdW-DF2 relaxation of a slab in our DFT code (90 atoms): 52 s on 16 vCPUs (AMD EPYC).", "rev-vdW-DF2 single point on a slab in our DFT code, with a search for lower electronic states, 3 runs (90 to 119 atoms): 38 to 785 s each on 16 vCPUs (AMD EPYC, Intel Xeon).", "r²SCAN+rVV10 single point on a slab in our DFT code, with a search for lower electronic states, 2 runs (90 to 119 atoms): 129 to 418 s each on 16 vCPUs (AMD EPYC, Intel Xeon).", "optB88-vdW single point on a slab in our DFT code, with a search for lower electronic states, 2 runs (90 to 119 atoms): 34 to 42 s each on 16 vCPUs (AMD EPYC, Intel Xeon).", "RPBE single point on a slab in our DFT code, with a search for lower electronic states, 2 runs (90 to 119 atoms): 32 to 39 s each on 16 vCPUs (AMD EPYC, Intel Xeon).", "searches for saddles and their ends with a learned potential, and not DFT (119 atoms): 32 s on one shared H100.", "rev-vdW-DF2 force constants of an adsorbate by finite differences in our DFT code, 5 runs (119 atoms): 790 to 1,533 s each on 16 vCPUs (Intel Xeon)."]}